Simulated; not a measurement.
{"title": "Hydrogen abstraction by a radical, on α-cristobalite SiO₂(101) with 4.9 single silanols per nm²: first GaMe₃ binds at O–H and loses Me as CH₄; and in this step the radical O takes a hydrogen from the grafted group's Me", "sort": "hydrogen abstraction by a radical", "process": "Steps of this sort occur in a plasma's half-cycle of atomic layer deposition. These molecules and this surface are one of many combinations that were calculated for comparison, and need not be a working process.", "equation": "O–GaMe₂* + O → O–GaMe(CH₂)* + OH", "notation": "A star marks what is bound to the surface. The atoms before a grafted atom count the surface's hydrogens that its ligands have taken, and it may be bonded to more. Me is methyl.", "surface": "α-cristobalite SiO₂(101) with 4.9 single silanols per nm², carrying the product of O–H* + GaMe₃ → O–GaMe₂* + CH₄. Its Ga atom is bonded to one O and one OH of the face's own", "molecules": ["GaMe₃, trimethylgallium (TMGa)", "O, oxygen atom"], "series": [{"series": "on several surfaces: first GaMe₃ binds at X–H and loses Me as CH₄; and in this step the radical O takes a hydrogen from the grafted group's Me", "what_changes": "the surface", "here": "α-cristobalite SiO₂(101) with 4.9 single silanols per nm²"}, {"series": "on α-cristobalite SiO₂(101) with 4.9 single silanols per nm²: first MMe₃ binds at O–H and loses Me as CH₄; and in this step the radical O takes a hydrogen from the grafted group's Me", "what_changes": "the central atom M", "here": "Ga"}, {"series": "on α-cristobalite SiO₂(101) with 4.9 single silanols per nm²: first GaL₃ binds at O–H and loses L as HL; and in this step the radical O takes a hydrogen from the grafted group's L", "what_changes": "the ligand L", "here": "Me"}, {"series": "on α-cristobalite SiO₂(101) with 4.9 single silanols per nm²: first GaMe₃ binds at O–H and loses Me as CH₄; and in this step the radical R takes a hydrogen from the grafted group's Me", "what_changes": "the radical R", "here": "O"}], "method": {"slab": "The slab was cut from the bulk crystal, with two sheets of tetrahedra. Its lowest layers are held at the bulk's places, and their cut bonds are capped with H. Its top was annealed with the learned potential PET-MAD-S 1.6, and r²SCAN+rVV10 then chose among several forms. The cell has r²SCAN+rVV10's own lattice constants. For this record DFT relaxed all but the 40 held atoms of the slab's 120 (GaSi₃₂C₂H₂₁O₆₄), in a periodic cell of 12.86 by 12.86 Å at 99° (1.63 nm²) that is 25 Å high. Any DFT that went into making the slab beforehand, as for its lattice constants, was done in our DFT code, another plane-wave PAW code.", "dft": "Plane-wave PAW DFT in VASP 6.6.1, with a cutoff of 500 eV, the Γ point alone, Gaussian smearing of 0.01 eV and a dipole correction. Each gas is one molecule in a box, at the same cutoff. The PAW datasets are VASP's C_GW_new, Ga_d, H_GW, O_GW_new and Si, whose projectors are applied in real space on slabs. Structures were converged on r²SCAN+rVV10's own forces, to 0.03 eV/Å unless a doubt says otherwise, by our optimiser, in which a learned potential only chooses the next point. Each energy is then a single point from a fresh start, with its total moment held at a whole number. Where a closed shell on a slab had orbitals that polarise easily, or a narrow gap, a start with opposed moments was tried too, and a triplet if that won, if the gap was narrow or, in r²SCAN+rVV10, if one atom had filled and empty levels close together. A molecule with a small gap was tried at other total moments. Other methods began from r²SCAN+rVV10's moments, and on a slab kept an open shell's total. The lowest state is given, and that search can miss a lower one. The values in HSE06-D3(BJ), rev-vdW-DF2 and RPBE are such single points on r²SCAN+rVV10's structures, and not those methods' own minima or saddles. RPBE has no dispersion term, so can put a state that dispersion binds, as it does a large adsorbed molecule, far too high. Short launches in RPBE start each run, seed its spins, and print the charges of r²SCAN+rVV10's orbitals, which they then hold still. Their energies and forces, of which VASP can warn, aren't used.", "search": "The radical was set down by rule at the 2 most open sites, and the path was sought in DFT from there, with no wider search. Each saddle has a negative curvature in DFT, and was followed down on both sides. Another path, or another reaction altogether, may exist.", "zero_point_terms": "They are harmonic, from the vibrations of 6 atoms at and around the reacting bonds, with all the others held. Each is for r²SCAN+rVV10's own states, and needn't suit a method whose value is between others. DFT's are from central differences of 0.03 Å, which soften the turning of an X–H, so that a free H₂'s or HF's reads up to about 200i cm⁻¹. "}, "known_errors": ["This sort of step hasn't been checked against measurements. Where 17 of our saddles' energies from the gas were set against experiments, mostly for small molecules on silicon and metals, r²SCAN+rVV10 was off by 0.38 eV on average (70% of their mean size), and too low in 16. On the same structures the error was 0.30 eV (55%) in rev-vdW-DF2, 0.28 eV (51%) in RPBE. These checks, and any counts of repeated searches, are from calculations in our DFT code, another code. On our DFT code's structures for 81 cases, VASP's barriers and energies differed from that code's by a mean 0.016 eV in r²SCAN+rVV10 (1.4% of their mean size), by 0.009 eV or less in HSE06-D3(BJ) and RPBE (under 1%), and by 0.031 eV in rev-vdW-DF2 (3%). In the 38 quickest of 64 cases that were repeated whole, r²SCAN+rVV10's values differed by a median 0.013 eV (1%). But three of those searches ended with another path or site, and had values up to fourfold, or 1.5 eV, apart.", "In our DFT code, a finer k-mesh moved barriers and reaction energies by under 0.01 eV on average (under 1%), and by 0.17 eV at most.", "Energies are electronic ones, extrapolated to no smearing, with no zero-point, thermal or entropy terms and no spin–orbit coupling. They hold for this slab and coverage, and the slab's size wasn't varied for this case."], "reacting_bonds": {"site_and_mechanism": "from a CH₃ bonded to one Ga", "bonds_to_form": ["O121–H115"], "bonds_to_break": ["C113–H115"]}, "outcome": "One saddle was found on the path. The path's largest rise is from the path's end to the products apart.", "values": [{"quantity": "barrier", "definition": "The energy of the saddle less that of the path's start.", "eV": {"r²SCAN+rVV10": 0.12, "HSE06-D3(BJ)": 0.17, "rev-vdW-DF2": 0.13, "RPBE": 0.15}, "agreement": "The slab's 3 methods with dispersion span 0.05 eV, or 42% of r²SCAN+rVV10's value.", "zero_point_term_to_add_eV": {"r²SCAN+rVV10": -0.15}}, {"quantity": "saddle's energy from the gas", "definition": "The energy of the saddle less that of the reactants apart. It's negative where the saddle lies below the gas's level.", "eV": {"r²SCAN+rVV10": -0.29, "HSE06-D3(BJ)": -0.02, "rev-vdW-DF2": -0.41, "RPBE": -0.14}, "agreement": "The slab's 3 methods with dispersion agree on the sign, and span 0.39 eV, or 134% of r²SCAN+rVV10's value. RPBE, without dispersion, has the same sign as r²SCAN+rVV10.", "zero_point_term_to_add_eV": {"r²SCAN+rVV10": -0.12}}, {"quantity": "reverse barrier", "definition": "The energy of the saddle less that of the path's end.", "eV": {"r²SCAN+rVV10": 0.24, "HSE06-D3(BJ)": 0.3, "rev-vdW-DF2": 0.09, "RPBE": -0.08}, "agreement": "The slab's 3 methods with dispersion span 0.21 eV, or 88% of r²SCAN+rVV10's value. RPBE, without dispersion, has the opposite sign to r²SCAN+rVV10.", "zero_point_term_to_add_eV": {"r²SCAN+rVV10": -0.06}}, {"quantity": "largest rise", "definition": "Each method's own largest rise from one state to a later one, between the reactants and the products, among the states that it calculated. In r²SCAN+rVV10 it's from the path's end to the products apart.", "eV": {"r²SCAN+rVV10": 0.33, "HSE06-D3(BJ)": 0.28, "rev-vdW-DF2": 0.42, "RPBE": 0.22}, "agreement": "The slab's 3 methods with dispersion span 0.14 eV, or 42% of r²SCAN+rVV10's value.", "zero_point_term_to_add_eV": {"r²SCAN+rVV10": -0.07}}, {"quantity": "adsorption energy", "definition": "The energy of the path's start less that of the reactants apart. It's negative where the gas binds, before it reacts. That state is only where the aimed path led, and no other place was searched.", "eV": {"r²SCAN+rVV10": -0.41, "HSE06-D3(BJ)": -0.2, "rev-vdW-DF2": -0.54, "RPBE": -0.29}, "agreement": "The slab's 3 methods with dispersion agree on the sign, and span 0.34 eV, or 83% of r²SCAN+rVV10's value. RPBE, without dispersion, has the same sign as r²SCAN+rVV10.", "zero_point_term_to_add_eV": {"r²SCAN+rVV10": 0.03}}, {"quantity": "reaction energy", "definition": "The energy of the products apart less that of the reactants apart. It's negative where the step releases energy. The surface after was relaxed from this path's end, and may not be in its lowest form.", "eV": {"r²SCAN+rVV10": -0.2, "HSE06-D3(BJ)": -0.04, "rev-vdW-DF2": -0.13, "RPBE": -0.18}, "agreement": "The slab's 3 methods with dispersion agree on the sign, and span 0.16 eV, or 80% of r²SCAN+rVV10's value. RPBE, without dispersion, has the same sign as r²SCAN+rVV10.", "zero_point_term_to_add_eV": {"r²SCAN+rVV10": -0.13}}, {"quantity": "reaction energy before anything leaves", "definition": "The energy of the path's end less that of the reactants apart.", "eV": {"r²SCAN+rVV10": -0.53, "HSE06-D3(BJ)": -0.32, "rev-vdW-DF2": -0.5, "RPBE": -0.07}, "agreement": "The slab's 3 methods with dispersion agree on the sign, and span 0.21 eV, or 40% of r²SCAN+rVV10's value. RPBE, without dispersion, has the same sign as r²SCAN+rVV10.", "zero_point_term_to_add_eV": {"r²SCAN+rVV10": -0.06}}, {"quantity": "desorption energy of what leaves", "definition": "The energy of the products apart less that of the path's end. It includes the surface's relaxation afterwards, and no barrier to it was searched for.", "eV": {"r²SCAN+rVV10": 0.33, "HSE06-D3(BJ)": 0.28, "rev-vdW-DF2": 0.38, "RPBE": -0.11}, "agreement": "The slab's 3 methods with dispersion agree on the sign, and span 0.10 eV, or 30% of r²SCAN+rVV10's value. RPBE, without dispersion, has the opposite sign to r²SCAN+rVV10.", "zero_point_term_to_add_eV": {"r²SCAN+rVV10": -0.07}}], "rate_constants": {"about": "log₁₀ of rates in s⁻¹ over one saddle at one site, by harmonic transition-state theory. Each takes its method's energies, and r²SCAN+rVV10's quantum vibrations of the atoms that the zero-point terms cover, with those under 50 cm⁻¹ raised to that. The spread is that of the methods with dispersion. It isn't the whole error, since tunnelling, other paths, anharmonic motion and the other atoms' entropy are left out. None is given where a barrier is too low for the theory, or from a molecule that the method binds by under 3kT. They haven't been checked against measurements, and aren't rates of growth or etching.", "tables": [{"of": "From the gas over the saddle. It's for a free site and an ideal gas at 1 Torr, and holds while adsorbed molecules mostly desorb again. None is given where they would mostly fill the site.", "rates": [{"celsius": 300, "log10_per_second": {"r²SCAN+rVV10": null, "HSE06-D3(BJ)": 4.9, "rev-vdW-DF2": null, "RPBE": null}}, {"celsius": 400, "log10_per_second": {"r²SCAN+rVV10": null, "HSE06-D3(BJ)": 4.7, "rev-vdW-DF2": null, "RPBE": null}}]}, {"of": "Backwards from the path's end over the saddle. The molecule can desorb instead, so this doesn't rank gases by how readily they react.", "rates": [{"celsius": 100, "log10_per_second": {"r²SCAN+rVV10": 9.7, "HSE06-D3(BJ)": 9.0, "rev-vdW-DF2": null, "RPBE": null}}, {"celsius": 200, "log10_per_second": {"r²SCAN+rVV10": 10.2, "HSE06-D3(BJ)": 9.6, "rev-vdW-DF2": null, "RPBE": null}}, {"celsius": 300, "log10_per_second": {"r²SCAN+rVV10": 10.5, "HSE06-D3(BJ)": 10.0, "rev-vdW-DF2": null, "RPBE": null}}, {"celsius": 400, "log10_per_second": {"r²SCAN+rVV10": 10.7, "HSE06-D3(BJ)": 10.3, "rev-vdW-DF2": null, "RPBE": null}}]}]}, "notes": ["A separate search over sites and conformers found no product of this equation alone that lies more than 0.05 eV below this path's.", "HSE06-D3(BJ)'s exact exchange is on VASP's coarser grid (PRECFOCK = Fast). "], "states": {"about": "All of these are r²SCAN+rVV10's, unless a key names another method. An atom's number is its place in the cell, and a bonded neighbour is any atom within about 1.3 times the sum of the covalent radii, which at a saddle can be a mere contact. Energies count from the surface before the step, with any arriving gas far away. An imaginary wavenumber is from DFT's curvature along a direction that the optimiser's model gave, so its size is roughly a lower limit. Stiff vibrations are the harmonic ones above 1300 cm⁻¹, of the atoms around the reacting bonds alone. An atom's moment is that within its Voronoi cell. A slab's gap and edges are those of the whole thin slab at its k-points, surface states and underside included, so they aren't the material's own. Where a molecule has no bound empty level, its LUMO is a state of its box. The dipole is the whole cell's, and is positive where its positive end is on top. Bader's charges are from VASP's smooth valence density, in basins that critic2 found, and in tests lay up to 0.23 e from those of our DFT code (about 6% of Si's, and 10% of H's). ", "in_order": [{"state": "the surface before the step", "is": "a minimum", "lengths_Å": {"C113–H115": 1.09}, "stiff_vibrations_per_cm": [1439, 1442, 3028, 3107, 3129], "bonded_neighbours_Å": {"C113": "H116 1.09, H115 1.09, H114 1.09, Ga112 1.95", "H115": "C113 1.09"}, "bader_charges_e": {"C113": -0.39, "H115": 0.01}, "gap_eV": {"r²SCAN+rVV10": 5.27, "HSE06-D3(BJ)": 6.05}, "band_edges_from_the_vacuum_eV": {"r²SCAN+rVV10": {"highest_filled": -6.75, "lowest_empty": -1.49}, "HSE06-D3(BJ)": {"highest_filled": -7.37, "lowest_empty": -1.32}}, "dipole_e_Å": 0.03}, {"state": "the arriving gas", "is": "an atom of O", "bonded_neighbours_Å": {"O121": "none"}, "bader_charges_e": {"O121": 0.0}, "moments_muB": {"molecule": 2.0, "O121": 2.0}}, {"state": "the path's start", "is": "a minimum", "energy_eV": -0.41, "lengths_Å": {"O121–H115": 2.2, "C113–H115": 1.09}, "stiff_vibrations_per_cm": [1389, 1426, 3010, 3121, 3157], "bonded_neighbours_Å": {"C113": "H114 1.09, H116 1.09, H115 1.09, Ga112 1.99", "H115": "C113 1.09", "O121": "none"}, "bader_charges_e": {"C113": -0.33, "H115": 0.05, "O121": -0.22}, "moments_muB": {"cell": 2.0, "O121": 1.72, "C113": 0.13}, "gap_eV": {"r²SCAN+rVV10": 1.69, "HSE06-D3(BJ)": 2.65}, "dipole_e_Å": 0.05}, {"state": "the saddle", "is": "a saddle", "energy_eV": -0.29, "lengths_Å": {"O121–H115": 1.32, "C113–H115": 1.23}, "angles_deg": {"C113–H115–O121": 161}, "imaginary_wavenumber_per_cm": 505, "stiff_vibrations_per_cm": [1348, 1409, 3058, 3137], "bonded_neighbours_Å": {"C113": "H116 1.09, H114 1.09, H115 1.23, Ga112 1.98", "H115": "C113 1.23", "O121": "none"}, "bader_charges_e": {"C113": -0.4, "H115": 0.26, "O121": -0.36}, "moments_muB": {"cell": 2.0, "O121": 1.45, "C113": 0.32, "H115": 0.11}, "gap_eV": {"r²SCAN+rVV10": 1.77, "HSE06-D3(BJ)": 2.87}, "dipole_e_Å": 0.02}, {"state": "the path's end", "is": "a minimum", "energy_eV": -0.53, "lengths_Å": {"O121–H115": 0.99, "C113–H115": 2.04}, "stiff_vibrations_per_cm": [1347, 3068, 3168, 3319], "bonded_neighbours_Å": {"C113": "H116 1.09, H114 1.09, Ga112 1.95", "H115": "O121 0.99", "O121": "H115 0.99"}, "bader_charges_e": {"C113": -0.44, "H115": 0.6, "O121": -0.61}, "moments_muB": {"cell": 2.0, "O121": 0.98, "C113": 0.71, "H115": 0.12}, "gap_eV": {"r²SCAN+rVV10": 0.56, "HSE06-D3(BJ)": 1.76}, "dipole_e_Å": 0.14}, {"state": "the surface after the step", "is": "a minimum", "stiff_vibrations_per_cm": [1361, 3073, 3172], "bonded_neighbours_Å": {"C113": "H114 1.09, H116 1.09, Ga112 1.94"}, "bader_charges_e": {"C113": -0.5}, "moments_muB": {"cell": 1.0, "C113": 0.72}, "gap_eV": {"r²SCAN+rVV10": 3.04, "HSE06-D3(BJ)": 3.79}, "band_edges_from_the_vacuum_eV": {"r²SCAN+rVV10": {"highest_filled": -6.51, "lowest_empty": -3.46}, "HSE06-D3(BJ)": {"highest_filled": -7.01, "lowest_empty": -3.22}}, "dipole_e_Å": 0.08}, {"state": "the leaving gas", "is": "a molecule of HO", "lengths_Å": {"O121–H115": 0.97}, "stiff_vibrations_per_cm": [3688], "bonded_neighbours_Å": {"H115": "O121 0.97", "O121": "H115 0.97"}, "bader_charges_e": {"H115": 0.6, "O121": -0.6}, "moments_muB": {"molecule": 1.0, "O121": 0.95}, "homo_lumo_gap_eV": {"r²SCAN+rVV10": 2.33, "HSE06-D3(BJ)": 4.09}}]}, "structures": {"about": "Positions in Å of the reacting groups and the atoms that hold them, with the vacuum along +z. The slab is periodic in its plane, so two bonded atoms may be printed a cell apart. The minima and saddles are r²SCAN+rVV10's.", "the path's start": "Ga112 2.81 11.40 15.13; C113 2.98 9.57 15.89; H114 2.29 9.40 16.72; H115 4.02 9.50 16.24; H116 2.77 8.91 15.05; O121 3.98 7.31 16.01", "the saddle": "Ga112 2.82 11.30 15.12; C113 2.60 9.46 15.80; H114 2.06 9.39 16.75; H115 3.70 8.98 16.06; H116 2.17 8.77 15.07; O121 4.66 8.09 16.28", "the path's end": "Ga112 2.79 11.35 15.13; C113 2.69 9.56 15.89; H114 2.52 9.40 16.95; H115 4.34 8.50 16.44; H116 2.47 8.69 15.27; O121 5.01 7.78 16.33"}, "run_times": ["search for the lowest product with the learned potential PET-MAD and D3(BJ), 2 runs (121 to 125 atoms): 414 to 633 s each on 16 vCPUs (AMD EPYC).", "first guesses at the step's saddles with the learned potential PET-MAD and D3(BJ) (125 atoms): 324 s on 16 vCPUs (Intel Xeon).", "relaxations with a learned potential, and not DFT (120 atoms): 46 s on one shared H100.", "checks of the proposed structures with the learned potential PET-MAD and D3(BJ) (125 atoms): 81 s on 8 vCPUs (AMD EPYC).", "r²SCAN+rVV10 relaxation in VASP, with the learned potential PET-MAD choosing the steps, 11 runs (112 to 120 atoms): 387 to 1,986 s each on 32 vCPUs (AMD EPYC, Intel Xeon).", "r²SCAN+rVV10 single point in VASP, after a rough start in RPBE, 14 runs (112 to 121 atoms): 318 to 3,463 s each on 32 vCPUs (AMD EPYC, Intel Xeon).", "r²SCAN+rVV10 relaxation of a molecule in VASP, with the learned potential PET-MAD choosing the steps, 3 runs (1 to 13 atoms): 120 to 440 s each on 8 vCPUs (AMD EPYC, Intel Xeon).", "r²SCAN+rVV10 single point of a molecule in VASP, after a rough start in RPBE, 3 runs (1 to 13 atoms): 241 to 421 s each on 8 vCPUs (AMD EPYC, Intel Xeon).", "r²SCAN+rVV10 search for saddles and their ends in VASP, with the learned potential PET-MAD choosing the steps (121 atoms): 20,600 s on 32 vCPUs (Intel Xeon).", "rev-vdW-DF2 single point of a molecule in VASP, after a rough start in RPBE, 2 runs (1 to 2 atoms): 130 to 205 s each on 8 vCPUs (AMD EPYC).", "RPBE single point of a molecule in VASP, after a rough start in RPBE, 2 runs (1 to 2 atoms): 68 to 118 s each on 8 vCPUs (AMD EPYC).", "HSE06-D3(BJ) single point of a molecule in VASP, after a rough start in RPBE, 2 runs (1 to 2 atoms): 48 to 144 s each on 8 vCPUs (AMD EPYC).", "rev-vdW-DF2 single point in VASP, after a rough start in RPBE, 5 runs (119 to 121 atoms): 244 to 1,108 s each on 16 vCPUs (Intel Xeon).", "RPBE single point in VASP, after a rough start in RPBE, 5 runs (119 to 121 atoms): 302 to 766 s each on 16 vCPUs (AMD EPYC, Intel Xeon).", "HSE06-D3(BJ) single point in VASP, after a rough start in RPBE, 5 runs (119 to 121 atoms): 396 to 1,431 s each on 32 vCPUs (AMD EPYC, Intel Xeon).", "r²SCAN+rVV10 force constants by finite differences in VASP, 5 runs (119 to 121 atoms): 2,947 to 7,996 s each on 32 vCPUs (AMD EPYC, Intel Xeon).", "r²SCAN+rVV10 force constants by finite differences in VASP, 2 runs (1 to 2 atoms): 680 to 885 s each on 8 vCPUs (AMD EPYC)."]}